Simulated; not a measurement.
{"material": "amorphous In₄₈Sn₃₄Si₁₈ oxide", "family": "amorphous oxide semiconductors", "design": {"base": "In", "second": "Sn", "second_percent": 34, "third": "Si", "third_percent": 18, "fourth": null, "fourth_percent": 0}, "nominal_atomic_percent": {"In": 17.39, "O": 63.77, "Si": 6.52, "Sn": 12.32}, "method": "One cell of this glass, which learned potentials quenched from the melt and DFT then relaxed. One cell's values scatter about the glass's. Springs kept the hot anions from pairing. So fast a quench leaves more disorder than a real glass has, and the composition may really crystallise or unmix. VASP then calculated the cells in r²SCAN+rVV10 at one k-point, without spin. A cell counts as relaxed if no force is over 0.15 eV/Å. A learned potential proposes how the ions follow a strain or a field, and directions in which it slides are pinned. That can leave one cell's modulus a fifth too high. The moduli are Voigt's averages, an upper bound. Neighbours are counted within 1.32 times the cation's usual distance to its three nearest anions, and their means are over the cations. The mean bond length averages each kind of bond's median. The formation energy is from the elements' crystals and molecules, whose runs had their own cutoff and k-meshes, with no correction. The electrons' responses are plain r²SCAN's. ε∞ is from our DFT code, by perturbation theory on a 3×3×3 mesh, with the cells as VASP had relaxed them. The ions' part of κ is VASP's, with Born charges from a finite field at one k-point. The spectrum is VASP's, of independent electrons on a 3×3×3 mesh, with the empty bands raised by HSE06's shift. Tauc's line is fitted where α is 30,000 to 200,000 per cm, and no gap is given where it ends well below the cells' lowest transitions. The index is at 633 nm, from our DFT code's ε∞, with that spectrum's dispersion.", "check_against_measurements": {"summary": "Against measurements on dense films and bulk glasses of oxides and oxynitrides, this method's mean error, and its root-mean-square error in a change, were: density 1% low and 5% (45 cases); Young's modulus 18% low and 21% (29 cases); index 1% high and 3% (34 cases); dielectric constant κ 3% low and 37% (76 cases); Tauc gap 13% low and 23% (31 cases, and 1 with no value). Over amorphous materials of all sorts, they were 1% high and 2% for 50 bond lengths, and 1% high and 13% for 53 coordination numbers. No formation energy or thermal conductivity was compared. Those cases had ε∞ from VASP's finite field at one k-point, so the index and κ with our DFT code's ε∞ haven't been compared with measurements.", "properties": {"density": {"bar": "met", "least_change_taken_as_resolved": "12%"}, "Young's modulus": {"bar": "missed, with an error in a change of 21% (23% among films), against a bar of 11% and 64% for predicting no change", "least_change_taken_as_resolved": "26%"}, "refractive index": {"bar": "missed, with an error in a change of 4.1% among films, against a bar of 3.5% and 19% for predicting no change", "least_change_taken_as_resolved": "7%"}, "dielectric constant κ": {"bar": "missed, with an error in a change of 37% (45% among films), against a bar of 15% and 90% for predicting no change", "least_change_taken_as_resolved": "57%"}, "mean bond length": {"bar": "missed, with an error in a change of 2.7% among films, against a bar of 2% and 22% for predicting no change", "least_change_taken_as_resolved": "4%"}, "mean coordination number": {"bar": "missed, with an error in a change of 13% (15% among films), against a bar of 10% and 69% for predicting no change", "least_change_taken_as_resolved": "17%"}}}, "atoms_in_the_cell": {"In": 18, "O": 65, "Si": 6, "Sn": 13}, "density_g_per_cm3": 6.051, "youngs_modulus_gpa": 102.304, "mean_coordination": 5.459, "mean_bond_length_angstrom": 2.061, "formation_energy_ev_per_atom": -1.966, "static_dielectric_constant": 13.578, "refractive_index": 2.038, "bulk_modulus_gpa": 102.155, "shear_modulus_gpa": 38.371, "electronic_dielectric_constant": 3.972, "hse06_gap_between_levels_at_gamma_ev": 2.477, "failures": [], "structure_from_the_learned_potential": {"cubic_cell_side_angstrom": 11.021, "positions_angstrom": {"In": [[4.319, 3.271, 1.743], [9.316, 8.953, 6.462], [9.262, 3.509, 8.03], [3.938, 8.809, 10.231], [0.736, 2.517, 5.678], [5.041, 9.431, 4.731], [0.742, 10.473, 0.671], [6.997, 1.806, 10.392], [3.755, 2.176, 9.672], [9.929, 5.36, 5.075], [4.672, 6.817, 2.122], [7.326, 1.268, 3.241], [7.453, 7.512, 10.475], [1.796, 4.835, 7.781], [7.055, 6.133, 5.897], [3.594, 4.597, 5.133], [10.251, 6.627, 8.176], [0.207, 2.593, 10.669]], "O": [[0.829, 9.043, 3.901], [9.278, 5.173, 9.255], [5.696, 7.686, 5.676], [8.23, 9.384, 0.245], [5.384, 3.233, 10.766], [3.56, 1.529, 0.756], [2.684, 8.99, 5.611], [9.997, 8.003, 2.383], [10.916, 8.717, 10.994], [8.941, 6.875, 6.267], [7.009, 3.214, 4.065], [9.267, 1.785, 3.238], [7.844, 3.966, 1.746], [8.983, 2.818, 10.267], [6.6, 10.244, 3.472], [10.7, 0.342, 10.092], [1.792, 1.716, 9.368], [3.261, 2.905, 3.769], [6.763, 3.332, 8.264], [3.81, 0.196, 4.423], [3.7, 4.57, 9.196], [8.97, 8.089, 9.02], [3.813, 8.163, 3.441], [10.656, 4.147, 1.139], [4.911, 2.119, 5.696], [2.667, 10.278, 10.932], [0.627, 1.079, 4.029], [2.324, 10.686, 2.353], [8.347, 4.192, 6.245], [1.903, 9.818, 8.538], [3.649, 6.939, 0.243], [2.55, 6.371, 6.18], [10.717, 2.116, 7.495], [6.929, 5.502, 10.672], [0.395, 6.378, 3.884], [10.356, 10.531, 2.374], [7.887, 5.674, 3.909], [5.339, 0.991, 9.086], [7.192, 0.753, 1.171], [5.008, 10.093, 6.821], [3.833, 7.836, 8.35], [7.433, 1.265, 6.245], [0.412, 1.52, 1.421], [7.421, 9.383, 7.26], [0.878, 6.542, 1.09], [2.518, 4.328, 1.18], [1.456, 6.691, 8.932], [10.114, 10.335, 7.777], [4.756, 10.062, 1.107], [6.356, 7.84, 1.404], [7.877, 0.396, 9.124], [5.485, 4.748, 5.927], [9.255, 6.626, 0.457], [0.223, 7.91, 6.78], [1.052, 4.287, 9.732], [5.53, 4.922, 2.64], [1.581, 0.612, 6.295], [2.858, 5.678, 3.425], [2.441, 3.472, 6.433], [5.256, 1.701, 2.929], [5.933, 8.802, 9.615], [9.277, 9.524, 4.526], [6.392, 6.375, 8.079], [0.142, 3.826, 4.114], [10.853, 4.88, 6.976]], "Si": [[10.53, 7.484, 0.945], [3.432, 10.992, 1.201], [10.611, 1.137, 2.77], [4.317, 1.745, 4.262], [10.29, 9.211, 3.375], [7.121, 4.512, 3.066]], "Sn": [[1.918, 10.634, 4.572], [2.123, 7.362, 4.412], [2.072, 8.183, 7.466], [9.238, 10.004, 9.594], [0.983, 4.873, 2.546], [2.193, 5.67, 10.645], [5.691, 8.265, 7.633], [6.517, 0.171, 7.614], [6.636, 3.082, 6.117], [6.709, 9.828, 1.491], [5.751, 4.794, 9.227], [8.871, 4.666, 0.187], [0.771, 0.398, 8.157]]}}, "structure_relaxed_by_dft": {"cubic_cell_side_angstrom": 10.976, "positions_angstrom": {"In": [[4.314, 3.262, 1.74], [9.288, 8.928, 6.418], [9.231, 3.483, 8.005], [3.909, 8.784, 10.167], [0.737, 2.504, 5.654], [5.02, 9.389, 4.707], [0.745, 10.442, 0.662], [6.976, 1.782, 10.369], [3.742, 2.144, 9.659], [9.891, 5.33, 5.042], [4.652, 6.799, 2.111], [7.305, 1.253, 3.263], [7.42, 7.485, 10.428], [1.8, 4.81, 7.749], [7.031, 6.112, 5.862], [3.584, 4.574, 5.108], [10.203, 6.601, 8.134], [0.205, 2.592, 10.631]], "O": [[0.804, 9.011, 3.884], [9.205, 5.159, 9.208], [5.652, 7.638, 5.637], [8.211, 9.352, 0.25], [5.356, 3.219, 10.726], [3.551, 1.517, 0.78], [2.669, 8.947, 5.594], [9.93, 7.986, 2.368], [10.877, 8.688, 10.935], [8.911, 6.855, 6.227], [6.981, 3.203, 4.062], [9.226, 1.828, 3.191], [7.773, 3.923, 1.716], [8.949, 2.797, 10.224], [6.597, 10.186, 3.483], [10.655, 0.357, 10.058], [1.791, 1.708, 9.343], [3.218, 2.882, 3.756], [6.716, 3.303, 8.231], [3.805, 0.188, 4.415], [3.672, 4.587, 9.16], [8.926, 8.057, 8.972], [3.777, 8.145, 3.414], [10.593, 4.141, 1.149], [4.878, 2.122, 5.692], [2.665, 10.236, 10.911], [0.6, 1.063, 4.031], [2.32, 10.629, 2.377], [8.317, 4.171, 6.222], [1.915, 9.765, 8.53], [3.645, 6.919, 0.233], [2.55, 6.325, 6.143], [10.673, 2.092, 7.459], [6.875, 5.482, 10.649], [0.383, 6.355, 3.858], [10.301, 10.514, 2.338], [7.876, 5.656, 3.87], [5.312, 0.955, 9.069], [7.17, 0.747, 1.187], [4.964, 10.05, 6.801], [3.824, 7.774, 8.308], [7.393, 1.239, 6.181], [0.455, 1.541, 1.426], [7.387, 9.341, 7.199], [0.881, 6.527, 1.091], [2.506, 4.296, 1.154], [1.427, 6.682, 8.902], [10.101, 10.282, 7.744], [4.757, 10.009, 1.125], [6.352, 7.792, 1.42], [7.863, 0.404, 9.067], [5.463, 4.735, 5.907], [9.214, 6.598, 0.448], [0.232, 7.875, 6.716], [1.025, 4.278, 9.686], [5.494, 4.905, 2.655], [1.606, 0.6, 6.277], [2.848, 5.653, 3.393], [2.443, 3.44, 6.411], [5.241, 1.695, 2.928], [5.911, 8.788, 9.573], [9.222, 9.552, 4.498], [6.379, 6.348, 8.049], [0.159, 3.797, 4.084], [10.818, 4.851, 6.937]], "Si": [[10.484, 7.46, 0.938], [3.435, 10.936, 1.231], [10.571, 1.162, 2.751], [4.291, 1.738, 4.254], [10.231, 9.202, 3.349], [7.089, 4.489, 3.051]], "Sn": [[1.914, 10.586, 4.547], [2.101, 7.331, 4.389], [2.067, 8.142, 7.434], [9.211, 9.965, 9.554], [0.987, 4.847, 2.527], [2.187, 5.654, 10.595], [5.669, 8.228, 7.593], [6.485, 0.164, 7.579], [6.608, 3.068, 6.102], [6.704, 9.777, 1.506], [5.72, 4.781, 9.189], [8.821, 4.643, 0.186], [0.79, 0.397, 8.127]]}}, "run_times": ["r²SCAN response to a field in our DFT code, 4 runs (97 to 102 atoms): 27 to 30 s each on one H100."]}